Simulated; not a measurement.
{"formula": "Cd4BeTe5", "space_group": "I-4", "property": "effective masses", "method": {"name": "r²SCAN+rVV10 without spin–orbit coupling or phonons, as the bare bands' conductivity masses, averaged over each edge's carriers at 300 K", "program": "The DFT code and BoltzTraP2 26.3.1", "known_error": "In our tests against HSE06 with spin–orbit coupling, r²SCAN's mean masses were 8% off for the electrons of 12 semiconductors and 13% off for the holes of nine, which were mostly too light."}, "notes": ["A carrier's mass is the harmonic mean over directions.", "The distance to the next band is the least at one k-point, among the states within 0.1 eV of the edge.", "Spin–orbit coupling on its heavy atoms can change the masses markedly.", "Spin–orbit coupling splits a degenerate valence top, and can make the holes' density-of-states mass lighter.", "The remaining notes are on the crystal's structure and ground state.", "The gap in r²SCAN+rVV10 is typically 20 to 30% too narrow, by our tests.", "With spin–orbit coupling a gap in r²SCAN+rVV10 is usually too narrow, so it needn't be nearer the real one than the gap without."], "structure": {"cell": {"a": 9.977, "c": 6.362}, "sites": [["Cd", "8g", 0.1027, 0.2914, 0.4993], ["Be", "2a", 0, 0, 0], ["Te", "2c", 0, 0.5, 0.25], ["Te", "8g", 0.0872, 0.817, 0.7801]], "relaxed_in": "r²SCAN+rVV10", "starting_structure": "a calculated one, made by putting other elements into a structure from the Materials Project or the Crystallography Open Database and relaxing it with the learned potential PET-OMat"}, "values": {"electron_mass_mₑ": 0.13, "electron_masses_by_direction_mₑ": {"in the ab plane": 0.13, "along c": 0.13}, "electron_density_of_states_mass_mₑ": 0.12, "effective_density_of_conduction_states_at_300_K_per_cm3": 1.1e+18, "conduction_bottom_at": "Γ", "distance_to_the_next_conduction_band_eV": 2.06, "hole_mass_mₑ": 0.6, "hole_masses_by_direction_mₑ": {"in the ab plane": 0.59, "along c": 0.62}, "hole_density_of_states_mass_mₑ": 1.5, "effective_density_of_valence_states_at_300_K_per_cm3": 4.5e+19, "valence_top_at": "Γ", "distance_to_the_next_valence_band_eV": 0.0}, "ground_state": {"method": "r²SCAN+rVV10", "program": "dft", "energy_above_hull_meV_per_atom": 11, "magnetic_order": "none"}, "notes_on_the_results": {"notes": ["Two bands meet at the valence top."]}, "run_times": {"this_property": ["r²SCAN+rVV10 single point with band energies, 4 runs (10 atoms, 32 k-points): from 22 s (bands at 31 k-points) to 81 s (bands at 262 k-points) on 4 vCPUs, summing to 3.7 min.", "r²SCAN+rVV10 single point with band energies, 2 runs (10 atoms, 32 k-points): 17 s (bands at 164 k-points) and 46 s (bands at 264 k-points) on 16 vCPUs.", "BoltzTraP2, band interpolation and Boltzmann transport (10 atoms, 4 bands, 693 irreducible k-points): 15 s on 4 vCPUs (Intel Xeon).", "Together these used 33 vCPU-minutes."]}}